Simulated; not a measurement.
{"formula": "La2MgSiO6", "space_group": "R-3", "property": "electronic permittivity and Born charges", "method": {"name": "HSE06 perturbation theory, with the ions held, on the structure from r²SCAN", "program": "dft", "known_error": "In our tests of HSE06 on 19 crystals without moments, the electronic permittivity was typically 2% from the measured one, and at worst 35% too low."}, "notes": ["The indices and the reflectance, at normal incidence, hold well below the gap and above the vibrations, and the polarisability is by Clausius and Mossotti's relation. A single permittivity is a mean over directions, and the single index and the reflectance follow from the mean electronic permittivity. The principal indices are listed lowest first, and the birefringence is their spread.", "Tensors have x along a and y in the plane of a and b, and a Born tensor is that of the atom at its site's listed position, with a row for each direction of the field.", "The structure's stability wasn't tested in HSE06.", "The remaining notes are on the crystal's structure and ground state.", "The gap in r²SCAN is typically 20 to 30% too narrow, by our tests."], "values": {"electronic_permittivity": 4.14, "refractive_index": 2.03, "principal_refractive_indices": [2.024, 2.039, 2.039], "birefringence": 0.014, "reflectance_below_the_gap": 0.116, "electronic_polarisability_Å3_per_formula_unit": 13.5, "electronic_permittivity_tensor": [[4.16, 0, 0], [0, 4.16, 0], [0, 0, 4.1]], "born_charges_e": [{"site": "La", "mean": 4.32, "tensor": [[4.37, 0.01, 0], [-0.01, 4.37, 0], [0, 0, 4.22]]}, {"site": "Mg", "mean": 2.12, "tensor": [[2.13, 0.07, 0], [-0.07, 2.13, 0], [0, 0, 2.09]]}, {"site": "Si", "mean": 3.61, "tensor": [[3.62, -0.28, 0], [0.28, 3.62, 0], [0, 0, 3.58]]}, {"site": "O", "mean": -2.39, "tensor": [[-2.33, 0.01, 0], [-0.05, -2.5, 0.06], [-0.01, 0.06, -2.35]]}]}, "structure": {"cell": {"a": 5.399, "c": 13.144}, "sites": [["La", "6c", 0, 0, 0.2502], ["Mg", "3a", 0, 0, 0], ["Si", "3b", 0, 0, 0.5], ["O", "18f", 0.0219, 0.4745, 0.2452]], "relaxed_in": "r²SCAN", "starting_structure": "a calculated one from the Alexandria database"}, "ground_state": {"method": "r²SCAN", "program": "dft", "energy_above_hull_meV_per_atom": 38, "magnetic_order": "none"}, "run_times": {"this_property": ["HSE06 single point (10 atoms, 3×3×3 k-mesh): 7 s on 16 vCPUs (Intel Xeon).", "HSE06 DFPT permittivity and Born charges with their ground state (10 atoms, 3×3×3 k-mesh, further k-points of its own for the field's response): 26 s on 16 vCPUs (Intel Xeon).", "Together these used 8.8 vCPU-minutes."]}}